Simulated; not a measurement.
{"formula": "Co5RhS8", "space_group": "F-43m", "property": "electronic permittivity and Born charges", "method": {"name": "HSE06 perturbation theory, with the ions held, on the structure from r²SCAN, in its magnetic order", "program": "dft", "known_error": "In our tests of HSE06 on 15 magnetic insulators, beside four in which it gave no value or didn't finish, the electronic permittivity was typically 6% from the measured one, and no crystal's mean error was much over 10%, except in two compounds of Eu, whose values were 20 and 51% too high, but no tested crystal had a moment on a 4d or 5d metal."}, "notes": ["The indices and the reflectance, at normal incidence, hold well below the gap and above the vibrations, and the polarisability is by Clausius and Mossotti's relation.", "Tensors have x along a and y in the plane of a and b, and a Born tensor is that of the atom at its site's listed position, with a row for each direction of the field. An element's sites are numbered in the structure's order.", "The structure's stability wasn't tested in HSE06.", "The remaining notes are on the crystal's structure and ground state.", "r²SCAN's large moments can open a gap in a chalcogenide or pnictide of Fe, Co or Ni that is really a metal, as FeSe is, though a real gap may also be over twice as wide.", "r²SCAN can choose the wrong magnetic order, or give one to a crystal that really has none."], "caution": "Some of these results are doubtful; see the notes after them.", "values": {"electronic_permittivity": 16.6, "refractive_index": 4.07, "principal_refractive_indices": [4.07, 4.07, 4.07], "birefringence": 0.0, "reflectance_below_the_gap": 0.367, "electronic_polarisability_Å3_per_formula_unit": 42.3, "electronic_permittivity_tensor": [[16.6, 0, 0], [0, 16.6, 0], [0, 0, 16.6]], "born_charges_e": [{"site": "Co1", "mean": 1.73}, {"site": "Co2", "mean": 0.85, "tensor": [[0.85, 0.44, 0.44], [0.44, 0.85, 0.44], [0.44, 0.44, 0.85]]}, {"site": "Rh", "mean": 1.09}, {"site": "S1", "mean": -0.49, "tensor": [[-0.49, 0.43, 0.43], [0.43, -0.49, 0.43], [0.43, 0.43, -0.49]]}, {"site": "S2", "mean": -1.07, "tensor": [[-1.07, 0.04, 0.04], [0.04, -1.07, 0.04], [0.04, 0.04, -1.07]]}]}, "structure": {"cell": {"a": 9.457}, "sites": [["Co", "4a", 0, 0, 0], ["Co", "16e", 0.625, 0.625, 0.625], ["Rh", "4c", 0.25, 0.25, 0.25], ["S", "16e", 0.3887, 0.3887, 0.3887], ["S", "16e", 0.864, 0.864, 0.864]], "relaxed_in": "r²SCAN", "starting_structure": "a calculated one from the Alexandria database"}, "ground_state": {"method": "r²SCAN", "program": "dft", "energy_above_hull_meV_per_atom": 57, "magnetic_order": "ferrimagnetic"}, "notes_on_the_results": {"notes": ["Where the gap without exact exchange is narrow or closed, as it is here, HSE06's electronic permittivity can be far off."]}, "run_times": {"this_property": ["HSE06 single point (14 atoms, 4×4×4 k-mesh, spin-polarised): 81 s on 16 vCPUs (Intel Xeon).", "HSE06 DFPT permittivity and Born charges with their ground state (14 atoms, 4×4×4 k-mesh, 8×8×8 k-mesh for the field's response in a reduced basis, 2×2×2 k-mesh for the exact exchange in that response, spin-polarised): 16 min on 32 vCPUs (AMD EPYC).", "Together these used 9.1 vCPU-hours."]}}